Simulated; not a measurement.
{"formula": "CaF2", "space_group": "P6_3/mmc", "property": "Bader charges", "method": {"name": "r²SCAN, with Bader's analysis of the density", "program": "our DFT code", "known_error": "In our tests on over 100 crystals, our DFT code's and VASP's mean charges of an element differed by 0.01 e in the median, and by about 0.3 e at most, in perchlorates, where our DFT code's match a calculation with all the electrons."}, "notes": ["A Bader charge is not an oxidation state: in a salt it's usually smaller, and in an alloy it also counts how the atoms share the space.", "Our own script averages the atoms' charges, and gives any maximum of the density on a bond between two like atoms of a non-metal or metalloid to those atoms.", "The remaining notes are on the crystal's structure and ground state.", "The gap of a halide in r²SCAN is typically 25 to 35% too narrow, by our tests."], "structure": {"cell": {"a": 3.861, "c": 5.579}, "sites": [["Ca", "2c", "1/3", "2/3", 0.25], ["F", "2a", 0, 0, 0], ["F", "2d", "1/3", "2/3", 0.75]], "relaxed_in": "r²SCAN", "starting_structure": "a calculated one from the Materials Cloud three-dimensional crystals database, as copied in the data set Massive Atomic Diversity"}, "values": {"mean_charges_e": {"Ca": 1.69, "F": -0.85}, "mean_basin_volumes_Å3": {"Ca": 11.4, "F": 12.3}}, "ground_state": {"method": "r²SCAN", "program": "our DFT code", "energy_above_hull_meV_per_atom": 191, "magnetic_order": "none"}, "notes_on_the_results": {"notes": ["The remaining notes are on the crystal's structure and ground state.", "The crystal lies 191 meV per atom above another structure of this formula, a measured one (COD 2300449) in space group Fm-3m."]}, "run_times": {"this_property": ["Our DFT code, r²SCAN single point with Bader charges (6 atoms, 700 k-points): 3 s on 4 vCPUs (Intel Xeon)."]}}